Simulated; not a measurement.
{"series": "On SrF₂(111), one Sr atom takes one dmae after another", "what_changes": "their number", "about": "These values are gathered from the members' own records, and the series may have further members that aren't given here. A pair of members is compared in the methods that have both. The methods disagree on it if two put it in opposite orders, each by more than any stated margin, and it's otherwise too close to tell if one is within that margin. Signs are counted likewise. A percentage is null where the mean size is within the margin. Agreement between methods doesn't show that they're right.", "quantities": [{"quantity": "the energy to take up the last ligand from its acid, in eV", "methods_and_checks": ["A model of a step in thermal atomic layer etching. Materials and reagents are varied systematically, so this pair needn't be a known or workable etch. Each value is the energy of its equation's right side less the left, so a large positive one is a very unfavourable step. What isn't in square brackets is a gas. Each gas is the one written molecule, though some would condense or form dimers, as those of Al and Ga do strongly. Plane-wave PAW DFT, with no zero-point terms. Learned potentials proposed the structures, r²SCAN+rVV10 converged them, and any other method is a single point on those. RPBE has no dispersion term, so can put a state that dispersion binds, as it does a large adsorbed molecule, far too high. This sort missed our check against the temperatures at which chlorosilanes and TiCl₄ begin to etch fluoride powders, which tests only an order. Over 17 cases, the energy of an atom's whole removal from one flat face in r²SCAN+rVV10 put 28 of 38 like pairs (74%) in the measured order, where the mark was 75% and chance gives 50%. Those cases rest on seven slabs, and no other ligand or sort of surface was tested. With two or more ligands on the atom, one search alone can miss a far lower form. "], "members": [{"member": "1", "note": "[surface] + Hdmae → [Sr with 1 dmae] + HF. dmae is 2-dimethylaminoethoxide.", "r²SCAN+rVV10": 0.37, "HSE06-D3(BJ)": 0.21, "rev-vdW-DF2": 0.39, "RPBE": 1.03, "ωB97M-V": 0.34}, {"member": "2", "note": "[Sr with 1 dmae] + Hdmae → [Sr with 2 dmae] + HF. dmae is 2-dimethylaminoethoxide. Its own record lists a doubt.", "r²SCAN+rVV10": 0.32, "HSE06-D3(BJ)": 0.18, "rev-vdW-DF2": 0.35, "RPBE": 1.16, "ωB97M-V": 0.28}], "agreement": {"margin": 0.03, "all methods but RPBE": {"on_each_member's_sign": {"agree": 2, "disagree": 0}, "on_each_pair's_order": {"agree": 0, "disagree": 0, "too_close_to_tell": 1}}, "all methods": {"on_each_member's_sign": {"agree": 2, "disagree": 0}, "on_each_pair's_order": {"agree": 0, "disagree": 1}}, "HSE06-D3(BJ) against r²SCAN+rVV10": {"on_each_member's_sign": {"agree": 2, "disagree": 0}, "on_each_pair's_order": {"agree": 0, "disagree": 0, "too_close_to_tell": 1}, "mean_difference": -0.15, "mean_absolute_difference_as_percent_of_the_mean_size": 43.5, "mean_absolute_difference_in_changes_between_members_as_percent_of_their_mean_size": 40.0}, "rev-vdW-DF2 against r²SCAN+rVV10": {"on_each_member's_sign": {"agree": 2, "disagree": 0}, "on_each_pair's_order": {"agree": 1, "disagree": 0}, "mean_difference": 0.025, "mean_absolute_difference_as_percent_of_the_mean_size": 7.2, "mean_absolute_difference_in_changes_between_members_as_percent_of_their_mean_size": 20.0}, "ωB97M-V against r²SCAN+rVV10": {"on_each_member's_sign": {"agree": 2, "disagree": 0}, "on_each_pair's_order": {"agree": 1, "disagree": 0}, "mean_difference": -0.035, "mean_absolute_difference_as_percent_of_the_mean_size": 10.1, "mean_absolute_difference_in_changes_between_members_as_percent_of_their_mean_size": 20.0}, "RPBE against r²SCAN+rVV10": {"on_each_member's_sign": {"agree": 2, "disagree": 0}, "on_each_pair's_order": {"agree": 0, "disagree": 1}, "mean_difference": 0.75, "mean_absolute_difference_as_percent_of_the_mean_size": 217.4, "mean_absolute_difference_in_changes_between_members_as_percent_of_their_mean_size": 360.0}}}, {"quantity": "the energy for the atom to leave with its ligands, in eV", "methods_and_checks": ["A model of a step in thermal atomic layer etching. Materials and reagents are varied systematically, so this pair needn't be a known or workable etch. Each value is the energy of its equation's right side less the left, so a large positive one is a very unfavourable step. What isn't in square brackets is a gas. Each gas is the one written molecule, though some would condense or form dimers, as those of Al and Ga do strongly. Plane-wave PAW DFT, with no zero-point terms. Learned potentials proposed the structures, r²SCAN+rVV10 converged them, and any other method is a single point on those. RPBE has no dispersion term, so can put a state that dispersion binds, as it does a large adsorbed molecule, far too high. This sort missed our check against the temperatures at which chlorosilanes and TiCl₄ begin to etch fluoride powders, which tests only an order. Over 17 cases, the energy of an atom's whole removal from one flat face in r²SCAN+rVV10 put 28 of 38 like pairs (74%) in the measured order, where the mark was 75% and chance gives 50%. Those cases rest on seven slabs, and no other ligand or sort of surface was tested. With two or more ligands on the atom, one search alone can miss a far lower form. "], "members": [{"member": "1", "note": "[Sr with 1 dmae] → [vacancy] + SrF(dmae).", "r²SCAN+rVV10": 6.69, "HSE06-D3(BJ)": 6.72, "rev-vdW-DF2": 6.12, "RPBE": 4.53, "ωB97M-V": 6.82}, {"member": "2", "note": "[Sr with 2 dmae] → [vacancy] + Sr(dmae)₂. Its own record lists a doubt.", "r²SCAN+rVV10": 6.7, "HSE06-D3(BJ)": 6.86, "rev-vdW-DF2": 6.11, "RPBE": 4.0, "ωB97M-V": 6.87}], "agreement": {"margin": 0.03, "all methods but RPBE": {"on_each_member's_sign": {"agree": 2, "disagree": 0}, "on_each_pair's_order": {"agree": 0, "disagree": 0, "too_close_to_tell": 1}}, "all methods": {"on_each_member's_sign": {"agree": 2, "disagree": 0}, "on_each_pair's_order": {"agree": 0, "disagree": 1}}, "HSE06-D3(BJ) against r²SCAN+rVV10": {"on_each_member's_sign": {"agree": 2, "disagree": 0}, "on_each_pair's_order": {"agree": 0, "disagree": 0, "too_close_to_tell": 1}, "mean_difference": 0.095, "mean_absolute_difference_as_percent_of_the_mean_size": 1.4, "mean_absolute_difference_in_changes_between_members_as_percent_of_their_mean_size": null}, "rev-vdW-DF2 against r²SCAN+rVV10": {"on_each_member's_sign": {"agree": 2, "disagree": 0}, "on_each_pair's_order": {"agree": 0, "disagree": 0, "too_close_to_tell": 1}, "mean_difference": -0.58, "mean_absolute_difference_as_percent_of_the_mean_size": 8.7, "mean_absolute_difference_in_changes_between_members_as_percent_of_their_mean_size": null}, "ωB97M-V against r²SCAN+rVV10": {"on_each_member's_sign": {"agree": 2, "disagree": 0}, "on_each_pair's_order": {"agree": 0, "disagree": 0, "too_close_to_tell": 1}, "mean_difference": 0.15, "mean_absolute_difference_as_percent_of_the_mean_size": 2.2, "mean_absolute_difference_in_changes_between_members_as_percent_of_their_mean_size": null}, "RPBE against r²SCAN+rVV10": {"on_each_member's_sign": {"agree": 2, "disagree": 0}, "on_each_pair's_order": {"agree": 0, "disagree": 0, "too_close_to_tell": 1}, "mean_difference": -2.43, "mean_absolute_difference_as_percent_of_the_mean_size": 36.3, "mean_absolute_difference_in_changes_between_members_as_percent_of_their_mean_size": null}}}, {"quantity": "the energy of the whole removal from this site, in eV", "methods_and_checks": ["A model of a step in thermal atomic layer etching. Materials and reagents are varied systematically, so this pair needn't be a known or workable etch. Each value is the energy of its equation's right side less the left, so a large positive one is a very unfavourable step. What isn't in square brackets is a gas. Each gas is the one written molecule, though some would condense or form dimers, as those of Al and Ga do strongly. Plane-wave PAW DFT, with no zero-point terms. Learned potentials proposed the structures, r²SCAN+rVV10 converged them, and any other method is a single point on those. RPBE has no dispersion term, so can put a state that dispersion binds, as it does a large adsorbed molecule, far too high. This sort missed our check against the temperatures at which chlorosilanes and TiCl₄ begin to etch fluoride powders, which tests only an order. Over 17 cases, the energy of an atom's whole removal from one flat face in r²SCAN+rVV10 put 28 of 38 like pairs (74%) in the measured order, where the mark was 75% and chance gives 50%. Those cases rest on seven slabs, and no other ligand or sort of surface was tested. With two or more ligands on the atom, one search alone can miss a far lower form. "], "members": [{"member": "1", "note": "[surface] + Hdmae → [vacancy] + SrF(dmae) + HF.", "r²SCAN+rVV10": 7.06, "HSE06-D3(BJ)": 6.93, "rev-vdW-DF2": 6.51, "RPBE": 5.56, "ωB97M-V": 7.16}, {"member": "2", "note": "[surface] + 2 Hdmae → [vacancy] + Sr(dmae)₂ + 2 HF. Its own record lists a doubt.", "r²SCAN+rVV10": 7.39, "HSE06-D3(BJ)": 7.25, "rev-vdW-DF2": 6.86, "RPBE": 6.19, "ωB97M-V": 7.49}], "agreement": {"margin": 0.03, "all methods but RPBE": {"on_each_member's_sign": {"agree": 2, "disagree": 0}, "on_each_pair's_order": {"agree": 1, "disagree": 0}}, "all methods": {"on_each_member's_sign": {"agree": 2, "disagree": 0}, "on_each_pair's_order": {"agree": 1, "disagree": 0}}, "HSE06-D3(BJ) against r²SCAN+rVV10": {"on_each_member's_sign": {"agree": 2, "disagree": 0}, "on_each_pair's_order": {"agree": 1, "disagree": 0}, "mean_difference": -0.135, "mean_absolute_difference_as_percent_of_the_mean_size": 1.9, "mean_absolute_difference_in_changes_between_members_as_percent_of_their_mean_size": 3.0}, "rev-vdW-DF2 against r²SCAN+rVV10": {"on_each_member's_sign": {"agree": 2, "disagree": 0}, "on_each_pair's_order": {"agree": 1, "disagree": 0}, "mean_difference": -0.54, "mean_absolute_difference_as_percent_of_the_mean_size": 7.5, "mean_absolute_difference_in_changes_between_members_as_percent_of_their_mean_size": 6.1}, "ωB97M-V against r²SCAN+rVV10": {"on_each_member's_sign": {"agree": 2, "disagree": 0}, "on_each_pair's_order": {"agree": 1, "disagree": 0}, "mean_difference": 0.1, "mean_absolute_difference_as_percent_of_the_mean_size": 1.4, "mean_absolute_difference_in_changes_between_members_as_percent_of_their_mean_size": 0.0}, "RPBE against r²SCAN+rVV10": {"on_each_member's_sign": {"agree": 2, "disagree": 0}, "on_each_pair's_order": {"agree": 1, "disagree": 0}, "mean_difference": -1.35, "mean_absolute_difference_as_percent_of_the_mean_size": 18.7, "mean_absolute_difference_in_changes_between_members_as_percent_of_their_mean_size": 90.9}}}, {"quantity": "the energy of the whole removal from the bulk crystal, in eV", "methods_and_checks": ["A model of a step in thermal atomic layer etching. Materials and reagents are varied systematically, so this pair needn't be a known or workable etch. Each value is the energy of its equation's right side less the left, so a large positive one is a very unfavourable step. What isn't in square brackets is a gas. Each gas is the one written molecule, though some would condense or form dimers, as those of Al and Ga do strongly. Plane-wave PAW DFT, with no zero-point terms. Learned potentials proposed the structures, r²SCAN+rVV10 converged them, and any other method is a single point on those. RPBE has no dispersion term, so can put a state that dispersion binds, as it does a large adsorbed molecule, far too high. This sort missed our check against the temperatures at which chlorosilanes and TiCl₄ begin to etch fluoride powders, which tests only an order. Over 17 cases, the energy of an atom's whole removal from one flat face in r²SCAN+rVV10 put 28 of 38 like pairs (74%) in the measured order, where the mark was 75% and chance gives 50%. Those cases rest on seven slabs, and no other ligand or sort of surface was tested. With two or more ligands on the atom, one search alone can miss a far lower form. "], "members": [{"member": "1", "note": "[Sr's share of the crystal] + Hdmae → SrF(dmae) + HF.", "r²SCAN+rVV10": 4.91, "HSE06-D3(BJ)": 4.86, "rev-vdW-DF2": 4.49, "RPBE": 3.8, "ωB97M-V": 4.92}, {"member": "2", "note": "[Sr's share of the crystal] + 2 Hdmae → Sr(dmae)₂ + 2 HF. Its own record lists a doubt.", "r²SCAN+rVV10": 5.24, "HSE06-D3(BJ)": 5.18, "rev-vdW-DF2": 4.84, "RPBE": 4.43, "ωB97M-V": 5.25}], "agreement": {"margin": 0.03, "all methods but RPBE": {"on_each_member's_sign": {"agree": 2, "disagree": 0}, "on_each_pair's_order": {"agree": 1, "disagree": 0}}, "all methods": {"on_each_member's_sign": {"agree": 2, "disagree": 0}, "on_each_pair's_order": {"agree": 1, "disagree": 0}}, "HSE06-D3(BJ) against r²SCAN+rVV10": {"on_each_member's_sign": {"agree": 2, "disagree": 0}, "on_each_pair's_order": {"agree": 1, "disagree": 0}, "mean_difference": -0.055, "mean_absolute_difference_as_percent_of_the_mean_size": 1.1, "mean_absolute_difference_in_changes_between_members_as_percent_of_their_mean_size": 3.0}, "rev-vdW-DF2 against r²SCAN+rVV10": {"on_each_member's_sign": {"agree": 2, "disagree": 0}, "on_each_pair's_order": {"agree": 1, "disagree": 0}, "mean_difference": -0.41, "mean_absolute_difference_as_percent_of_the_mean_size": 8.1, "mean_absolute_difference_in_changes_between_members_as_percent_of_their_mean_size": 6.1}, "ωB97M-V against r²SCAN+rVV10": {"on_each_member's_sign": {"agree": 2, "disagree": 0}, "on_each_pair's_order": {"agree": 1, "disagree": 0}, "mean_difference": 0.01, "mean_absolute_difference_as_percent_of_the_mean_size": 0.2, "mean_absolute_difference_in_changes_between_members_as_percent_of_their_mean_size": 0.0}, "RPBE against r²SCAN+rVV10": {"on_each_member's_sign": {"agree": 2, "disagree": 0}, "on_each_pair's_order": {"agree": 1, "disagree": 0}, "mean_difference": -0.96, "mean_absolute_difference_as_percent_of_the_mean_size": 18.9, "mean_absolute_difference_in_changes_between_members_as_percent_of_their_mean_size": 90.9}}}]}